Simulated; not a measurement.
{"material": "amorphous Si₀.₈Sc₀.₂O₁.₉ on Si", "family": "amorphous insulators on silicon, germanium and other cubic channels", "design": {"channel": "Si", "host": "Si", "guest": "Sc", "share": 0.2, "nitrogen": 0}, "what": "one periodic stack of amorphous Si₀.₈Sc₀.₂O₁.₉ and Si(001), with two interfaces", "formula": "Sc8O92Si120", "method": "A stack is periodic, with two abrupt interfaces on Si(001), and has no native oxide, interlayer, hydrogen or fixed charge. The insulator has just enough extra anions to take the electrons of the faces' cut bonds. The insulator was melted and quenched between the faces by the learned potential PET-MAD, with every mass set to 25 u, under restraints that keep the channel whole, its back bonds free of anions, the anions apart and the film unpolarised. Then r²SCAN relaxed it for up to about eight steps at one k-point, with the channel's inner planes held, and lined up the two sides by the potentials at their atoms. The insulator's edges are medians over 6 cells of the glass alone, which PET-MAD quenched and r²SCAN relaxed. They are from PBE0 with 1/ε∞ of exact exchange, in one snapshot of PET-MAD's zero-point and 300 K vibrations. The channel's edges are HSE06's at r²SCAN's lattice, with the valence edge raised as spin–orbit coupling raises r²SCAN's. The code is our DFT code, but for the channel's lattice and spin–orbit shift and the glass's ε∞, which are VASP's.", "check_against_measurements": {"summary": "This method failed its check, against internal photoemission from one group on 12 channels and photoemission from seven groups on silicon. Between channels, a change in the insulator's conduction edge over the channel's valence edge was 0.68 eV off (root mean square), where 0.5 was allowed and predicting no change gives 0.70. A change of insulator was 0.69 eV off for electrons, against 0.64, and 0.87 for holes, against 0.92. Without silica, both were about twice as far off as predicting no change. Against internal photoemission, the conduction edges of insulators other than silica lay 0.5 eV too low on silicon, on average, and 0.5 eV too high on germanium. Barriers for holes were 0.7 eV too high on average, and Al₂O₃'s and HfO₂'s on silicon 0.9 to 2.3 eV too high. Nine of the alloy channels weren't compared, SiGe among them. The channel's gap, which the barrier for electrons subtracts, is unchecked, as are the density, the permittivity and the bonds.", "properties": {}}, "caveats": ["The potential feels no long-range field, and it sets where the ions near the interface end up, and so the interface's dipole. Melting eight pairs again in r²SCAN moved their mean barriers by up to 0.7 eV, and the standard errors leave that out.", "A stack has a gap if r²SCAN gives it over 0.3 eV at its one k-point. The others are averaged in, and the mean is unsound if they are the majority.", "By our own rule, a cell is partly crystallised if its cations' strongest Bragg peak is over half a perfect crystal's. Glassy ones have 0.15 to 0.4 of it, and some lie between.", "The hybrid's gaps of these glasses can miss those of real films by about 2 eV either way. Silica's is 9.9 eV against a measured 8.9 (Afanas'ev and Stesmans, 2000)."], "against_photoemission": "This very pair wasn't compared. In the check's SiO₂ on Si, the insulator's conduction edge over the channel's valence edge is 0.11 eV below the median of 3 series of measurements (whose values span 0.2 eV), and the barrier for holes is 1.13 eV above the median of 5 series of measurements (whose values span 0.5 eV). This design may miss by another amount.", "this_stack": {"electron_barrier_ev": 2.18, "hole_barrier_ev": 5.756, "r2scan_gap_at_one_k_point_ev": 0.747}, "mean_of_all_stacks": {"electron_barrier_ev": 2.913, "hole_barrier_ev": 5.023, "percent_with_a_gap": 100.0}, "partly_crystallised": false, "strongest_bragg_peak_of_the_cations": 0.217, "mean_atom_of_the_channel_faces": {"bonds_to_insulator_anions": 2.062, "bonds_to_insulator_cations": 0.0, "bonds_along_the_face": 0.0, "share_with_under_four_bonds": 0.0}, "largest_force_left_ev_angstrom": 0.061, "quench_ps": 13.8, "structure_from_learned_potential": {"lattice_angstrom": [[10.88, 0.0, 0.0], [0.0, 10.88, 0.0], [0.0, 0.0, 31.511]], "sites_fractional": [["Si", 0.0331, 0.0242, 0.4307], ["Si", 0.2334, 0.2335, 0.4299], ["Si", 0.9858, 0.4747, 0.427], ["Si", 0.29, 0.7915, 0.4442], ["Si", 0.5082, 0.9886, 0.4326], ["Si", 0.7775, 0.2736, 0.4267], ["Si", 0.5286, 0.5248, 0.4313], ["Si", 0.7348, 0.7262, 0.4257], ["Si", 0.1295, 0.3717, 0.3856], ["Si", 0.3858, 0.1268, 0.391], ["Si", 0.1409, 0.876, 0.3926], ["Si", 0.3753, 0.634, 0.3948], ["Si", 0.6286, 0.3799, 0.3872], ["Si", 0.8831, 0.1236, 0.388], ["Si", 0.6297, 0.8738, 0.386], ["Si", 0.8814, 0.6218, 0.3859], ["Si", 0.0016, 0.2501, 0.3436], ["Si", 0.2576, 0.0025, 0.3467], ["Si", 0.0081, 0.755, 0.3471], ["Si", 0.255, 0.5066, 0.3474], ["Si", 0.5018, 0.2527, 0.3458], ["Si", 0.7542, 0.0016, 0.3452], ["Si", 0.4969, 0.7503, 0.3459], ["Si", 0.7525, 0.5017, 0.3435], ["Si", 0.125, 0.125, 0.3021], ["Si", 0.375, 0.375, 0.3021], ["Si", 0.125, 0.625, 0.3021], ["Si", 0.375, 0.875, 0.3021], ["Si", 0.625, 0.125, 0.3021], ["Si", 0.875, 0.375, 0.3021], ["Si", 0.625, 0.625, 0.3021], ["Si", 0.875, 0.875, 0.3021], ["Si", 0.0, 0.0, 0.259], ["Si", 0.25, 0.25, 0.259], ["Si", 0.0, 0.5, 0.259], ["Si", 0.25, 0.75, 0.259], ["Si", 0.5, 0.0, 0.259], ["Si", 0.75, 0.25, 0.259], ["Si", 0.5, 0.5, 0.259], ["Si", 0.75, 0.75, 0.259], ["Si", 0.125, 0.375, 0.2158], ["Si", 0.375, 0.125, 0.2158], ["Si", 0.125, 0.875, 0.2158], ["Si", 0.375, 0.625, 0.2158], ["Si", 0.625, 0.375, 0.2158], ["Si", 0.875, 0.125, 0.2158], ["Si", 0.625, 0.875, 0.2158], ["Si", 0.875, 0.625, 0.2158], ["Si", 0.0, 0.25, 0.1726], ["Si", 0.25, 0.0, 0.1726], ["Si", 0.0, 0.75, 0.1726], ["Si", 0.25, 0.5, 0.1726], ["Si", 0.5, 0.25, 0.1726], ["Si", 0.75, 0.0, 0.1726], ["Si", 0.5, 0.75, 0.1726], ["Si", 0.75, 0.5, 0.1726], ["Si", 0.125, 0.125, 0.1295], ["Si", 0.375, 0.375, 0.1295], ["Si", 0.125, 0.625, 0.1295], ["Si", 0.375, 0.875, 0.1295], ["Si", 0.625, 0.125, 0.1295], ["Si", 0.875, 0.375, 0.1295], ["Si", 0.625, 0.625, 0.1295], ["Si", 0.875, 0.875, 0.1295], ["Si", 0.0019, 0.9975, 0.0865], ["Si", 0.2463, 0.2567, 0.086], ["Si", 0.9992, 0.4986, 0.0856], ["Si", 0.2526, 0.75, 0.0846], ["Si", 0.4962, 0.0009, 0.0857], ["Si", 0.7491, 0.2504, 0.0854], ["Si", 0.4972, 0.4939, 0.0844], ["Si", 0.7505, 0.7503, 0.0882], ["Si", 0.1178, 0.3742, 0.0391], ["Si", 0.3755, 0.1381, 0.0455], ["Si", 0.1314, 0.8823, 0.0414], ["Si", 0.3693, 0.6141, 0.0401], ["Si", 0.6204, 0.3678, 0.0392], ["Si", 0.8731, 0.1184, 0.0443], ["Si", 0.6234, 0.8664, 0.045], ["Si", 0.8745, 0.6296, 0.045], ["Si", 0.0082, 0.2238, 0.9996], ["Si", 0.2323, 0.0416, 0.0018], ["Si", 0.017, 0.7377, 0.0027], ["Si", 0.214, 0.5219, 0.9938], ["Si", 0.5737, 0.2284, 0.9809], ["Si", 0.7343, 0.0031, 0.0031], ["Si", 0.5228, 0.7188, 0.0032], ["Si", 0.7336, 0.5232, 0.0025], ["O", 0.1758, 0.8193, 0.5749], ["Sc", 0.9711, 0.2138, 0.8014], ["O", 0.663, 0.7978, 0.6938], ["O", 0.2228, 0.3243, 0.6977], ["O", 0.6817, 0.2714, 0.9478], ["O", 0.8006, 0.8979, 0.6143], ["O", 0.6801, 0.1568, 0.5472], ["Si", 0.0265, 0.9273, 0.8481], ["O", 0.8533, 0.8879, 0.5374], ["O", 0.7666, 0.771, 0.9082], ["O", 0.4997, 0.0529, 0.6097], ["O", 0.5079, 0.2819, 0.8328], ["O", 0.4132, 0.8485, 0.8571], ["O", 0.8459, 0.3209, 0.6536], ["O", 0.7262, 0.4238, 0.814], ["O", 0.9078, 0.5597, 0.6226], ["Si", 0.8112, 0.3374, 0.9389], ["Si", 0.0205, 0.5834, 0.5167], ["O", 0.4275, 0.5201, 0.8959], ["Sc", 0.4858, 0.7044, 0.9043], ["O", 0.8928, 0.5314, 0.5374], ["Si", 0.3258, 0.8093, 0.6977], ["Si", 0.2985, 0.7917, 0.5455], ["O", 0.3592, 0.0855, 0.8801], ["O", 0.6601, 0.403, 0.728], ["O", 0.0085, 0.057, 0.8253], ["O", 0.88, 0.3754, 0.4398], ["Sc", 0.2839, 0.5205, 0.5746], ["O", 0.28, 0.6962, 0.8962], ["Si", 0.8171, 0.5528, 0.581], ["O", 0.5249, 0.8123, 0.6258], ["O", 0.2705, 0.8636, 0.6528], ["O", 0.0248, 0.181, 0.696], ["O", 0.2592, 0.7795, 0.495], ["Si", 0.7281, 0.3406, 0.7671], ["Si", 0.9031, 0.9746, 0.6392], ["O", 0.255, 0.7078, 0.8135], ["O", 0.0052, 0.7286, 0.5052], ["Si", 0.3843, 0.0673, 0.7274], ["O", 0.4986, 0.2379, 0.4989], ["O", 0.562, 0.0387, 0.8309], ["O", 0.8037, 0.4741, 0.9592], ["Si", 0.5643, 0.7217, 0.6645], ["O", 0.4526, 0.2075, 0.9498], ["O", 0.5841, 0.0322, 0.4749], ["O", 0.4723, 0.4658, 0.4743], ["Si", 0.2709, 0.5581, 0.8075], ["O", 0.2179, 0.4995, 0.8532], ["O", 0.9177, 0.6124, 0.7772], ["Si", 0.5451, 0.1678, 0.8039], ["O", 0.8724, 0.3203, 0.7567], ["O", 0.6284, 0.6202, 0.9857], ["O", 0.9446, 0.9275, 0.891], ["O", 0.3887, 0.9187, 0.7251], ["Si", 0.9804, 0.6239, 0.661], ["O", 0.9833, 0.9566, 0.4735], ["Sc", 0.2208, 0.5589, 0.701], ["O", 0.402, 0.8901, 0.4456], ["O", 0.6238, 0.8939, 0.5586], ["Si", 0.4045, 0.3517, 0.4987], ["O", 0.6758, 0.2042, 0.7807], ["Si", 0.6227, 0.1585, 0.5001], ["Si", 0.1493, 0.8261, 0.6251], ["Si", 0.2691, 0.7913, 0.855], ["O", 0.6342, 0.6269, 0.4443], ["O", 0.5239, 0.9844, 0.9146], ["O", 0.129, 0.5538, 0.5483], ["Si", 0.4696, 0.1699, 0.6394], ["O", 0.7965, 0.9625, 0.9576], ["O", 0.4142, 0.5263, 0.8036], ["Si", 0.9673, 0.2365, 0.6522], ["O", 0.9616, 0.7863, 0.9577], ["O", 0.8035, 0.7948, 0.4645], ["O", 0.4658, 0.7673, 0.959], ["O", 0.991, 0.8143, 0.8171], ["Si", 0.2798, 0.5401, 0.8981], ["O", 0.7509, 0.6871, 0.5755], ["Si", 0.149, 0.2145, 0.723], ["O", 0.8534, 0.9616, 0.6874], ["Si", 0.9146, 0.8402, 0.4944], ["O", 0.3642, 0.3879, 0.5452], ["O", 0.9693, 0.3872, 0.8264], ["O", 0.7623, 0.7489, 0.8242], ["O", 0.9332, 0.2695, 0.9567], ["O", 0.8591, 0.5705, 0.8682], ["O", 0.6162, 0.5866, 0.6548], ["Sc", 0.6787, 0.4223, 0.6655], ["O", 0.6153, 0.0903, 0.9933], ["Sc", 0.5299, 0.4568, 0.8434], ["O", 0.2378, 0.0977, 0.7255], ["O", 0.8156, 0.3406, 0.8872], ["Sc", 0.736, 0.2486, 0.5955], ["O", 0.3375, 0.2361, 0.6281], ["O", 0.8907, 0.7221, 0.6827], ["O", 0.904, 0.1206, 0.6242], ["Si", 0.8454, 0.4344, 0.8489], ["O", 0.728, 0.2217, 0.4713], ["O", 0.6217, 0.6151, 0.8718], ["Si", 0.408, 0.0772, 0.9303], ["O", 0.1707, 0.8978, 0.8602], ["O", 0.1916, 0.5149, 0.7663], ["O", 0.1053, 0.6893, 0.6423], ["Sc", 0.0059, 0.4669, 0.7628], ["Si", 0.4686, 0.99, 0.8663], ["O", 0.0465, 0.5211, 0.4709], ["O", 0.7311, 0.4328, 0.5899], ["Si", 0.8793, 0.7483, 0.7922], ["Si", 0.7547, 0.8355, 0.5706], ["O", 0.1313, 0.1308, 0.4455], ["O", 0.0354, 0.5269, 0.6966], ["O", 0.3076, 0.0047, 0.9582], ["O", 0.2309, 0.4866, 0.9423], ["O", 0.2208, 0.7279, 0.7193], ["Si", 0.8052, 0.8274, 0.7041], ["O", 0.1088, 0.2708, 0.7676], ["O", 0.3887, 0.9067, 0.5573], ["O", 0.0917, 0.2898, 0.6281], ["O", 0.2866, 0.3087, 0.4702], ["O", 0.3673, 0.6707, 0.5613], ["Si", 0.23, 0.3263, 0.6453], ["Si", 0.5054, 0.9153, 0.5889], ["O", 0.1165, 0.6337, 0.989], ["O", 0.4317, 0.7039, 0.6894], ["O", 0.5871, 0.2659, 0.636], ["O", 0.2612, 0.4707, 0.6388], ["O", 0.4419, 0.128, 0.7693], ["O", 0.4583, 0.1259, 0.6881], ["Si", 0.8682, 0.864, 0.929], ["Si", 0.7553, 0.6776, 0.8687], ["O", 0.8327, 0.833, 0.7537], ["O", 0.0405, 0.924, 0.6333], ["O", 0.1183, 0.1295, 0.9845]]}, "structure_after_r2scan": {"lattice_angstrom": [[10.88, 0.0, 0.0], [0.0, 10.88, 0.0], [0.0, 0.0, 31.511]], "sites_fractional": [["Si", 0.0294, 0.025, 0.4294], ["Si", 0.2291, 0.2309, 0.4297], ["Si", 0.9837, 0.4721, 0.4278], ["Si", 0.2871, 0.7921, 0.4419], ["Si", 0.5037, 0.9874, 0.432], ["Si", 0.7741, 0.275, 0.4262], ["Si", 0.5249, 0.5234, 0.431], ["Si", 0.7288, 0.725, 0.4271], ["Si", 0.1274, 0.3712, 0.386], ["Si", 0.3834, 0.127, 0.3912], ["Si", 0.1384, 0.877, 0.3921], ["Si", 0.3733, 0.6332, 0.3946], ["Si", 0.6264, 0.3807, 0.3869], ["Si", 0.8793, 0.1244, 0.3879], ["Si", 0.6278, 0.873, 0.3864], ["Si", 0.8804, 0.6234, 0.3881], ["Si", 0.0001, 0.2494, 0.3435], ["Si", 0.2569, 0.0025, 0.3462], ["Si", 0.0064, 0.7539, 0.3472], ["Si", 0.2536, 0.5053, 0.3471], ["Si", 0.5009, 0.252, 0.3456], ["Si", 0.7526, 0.0004, 0.345], ["Si", 0.496, 0.7496, 0.3456], ["Si", 0.7532, 0.5029, 0.344], ["Si", 0.125, 0.125, 0.3021], ["Si", 0.375, 0.375, 0.3021], ["Si", 0.125, 0.625, 0.3021], ["Si", 0.375, 0.875, 0.3021], ["Si", 0.625, 0.125, 0.3021], ["Si", 0.875, 0.375, 0.3021], ["Si", 0.625, 0.625, 0.3021], ["Si", 0.875, 0.875, 0.3021], ["Si", 0.0, 0.0, 0.259], ["Si", 0.25, 0.25, 0.259], ["Si", 0.0, 0.5, 0.259], ["Si", 0.25, 0.75, 0.259], ["Si", 0.5, 0.0, 0.259], ["Si", 0.75, 0.25, 0.259], ["Si", 0.5, 0.5, 0.259], ["Si", 0.75, 0.75, 0.259], ["Si", 0.125, 0.375, 0.2158], ["Si", 0.375, 0.125, 0.2158], ["Si", 0.125, 0.875, 0.2158], ["Si", 0.375, 0.625, 0.2158], ["Si", 0.625, 0.375, 0.2158], ["Si", 0.875, 0.125, 0.2158], ["Si", 0.625, 0.875, 0.2158], ["Si", 0.875, 0.625, 0.2158], ["Si", 0.0, 0.25, 0.1726], ["Si", 0.25, 0.0, 0.1726], ["Si", 0.0, 0.75, 0.1726], ["Si", 0.25, 0.5, 0.1726], ["Si", 0.5, 0.25, 0.1726], ["Si", 0.75, 0.0, 0.1726], ["Si", 0.5, 0.75, 0.1726], ["Si", 0.75, 0.5, 0.1726], ["Si", 0.125, 0.125, 0.1295], ["Si", 0.375, 0.375, 0.1295], ["Si", 0.125, 0.625, 0.1295], ["Si", 0.375, 0.875, 0.1295], ["Si", 0.625, 0.125, 0.1295], ["Si", 0.875, 0.375, 0.1295], ["Si", 0.625, 0.625, 0.1295], ["Si", 0.875, 0.875, 0.1295], ["Si", 0.0016, 0.9976, 0.0866], ["Si", 0.2477, 0.2543, 0.0859], ["Si", 0.9994, 0.4991, 0.086], ["Si", 0.2507, 0.7508, 0.0847], ["Si", 0.4927, 0.0038, 0.0858], ["Si", 0.7487, 0.2509, 0.0857], ["Si", 0.497, 0.4938, 0.0846], ["Si", 0.7498, 0.7504, 0.0885], ["Si", 0.1172, 0.3736, 0.0397], ["Si", 0.3842, 0.1479, 0.0429], ["Si", 0.1307, 0.8836, 0.0409], ["Si", 0.3678, 0.6146, 0.0408], ["Si", 0.6228, 0.3702, 0.0397], ["Si", 0.8718, 0.119, 0.0447], ["Si", 0.6197, 0.8667, 0.0463], ["Si", 0.8753, 0.6305, 0.0456], ["Si", 0.0071, 0.2241, 1.0], ["Si", 0.2337, 0.0451, 0.004], ["Si", 0.0143, 0.739, 0.0033], ["Si", 0.211, 0.524, 0.9957], ["Si", 0.5656, 0.2274, 0.9848], ["Si", 0.7305, 0.0034, 0.0048], ["Si", 0.5224, 0.7179, 0.0043], ["Si", 0.7354, 0.5237, 0.004], ["O", 0.1735, 0.8218, 0.5736], ["Sc", 0.9711, 0.2257, 0.8052], ["O", 0.6564, 0.8169, 0.6901], ["O", 0.2103, 0.3348, 0.6968], ["O", 0.6796, 0.2681, 0.9512], ["O", 0.7918, 0.9054, 0.614], ["O", 0.6758, 0.1591, 0.5464], ["Si", 0.012, 0.934, 0.8495], ["O", 0.858, 0.8888, 0.5386], ["O", 0.7496, 0.7685, 0.9111], ["O", 0.4891, 0.0607, 0.6063], ["O", 0.4855, 0.294, 0.8298], ["O", 0.3924, 0.8568, 0.8549], ["O", 0.8371, 0.329, 0.6503], ["O", 0.715, 0.424, 0.8143], ["O", 0.8889, 0.5675, 0.6238], ["Si", 0.8061, 0.3355, 0.9407], ["Si", 0.0142, 0.5855, 0.5161], ["O", 0.4204, 0.5287, 0.8951], ["Sc", 0.4749, 0.7187, 0.9034], ["O", 0.8859, 0.5368, 0.5382], ["Si", 0.3184, 0.8119, 0.6969], ["Si", 0.2938, 0.7939, 0.5427], ["O", 0.3449, 0.0938, 0.8815], ["O", 0.6642, 0.4141, 0.7261], ["O", 0.9994, 0.0704, 0.8312], ["O", 0.8768, 0.3746, 0.4413], ["Sc", 0.2777, 0.5269, 0.573], ["O", 0.2699, 0.7008, 0.8971], ["Si", 0.805, 0.5616, 0.5801], ["O", 0.5173, 0.8217, 0.6225], ["O", 0.259, 0.8654, 0.6526], ["O", 0.0099, 0.1965, 0.6949], ["O", 0.2517, 0.7776, 0.4932], ["Si", 0.7172, 0.3432, 0.7666], ["Si", 0.8978, 0.9821, 0.6371], ["O", 0.2304, 0.7117, 0.8151], ["O", 0.9976, 0.7277, 0.5016], ["Si", 0.368, 0.073, 0.7242], ["O", 0.4911, 0.2379, 0.5016], ["O", 0.5348, 0.0489, 0.827], ["O", 0.802, 0.4738, 0.9599], ["Si", 0.56, 0.7358, 0.6619], ["O", 0.4542, 0.2087, 0.9483], ["O", 0.5784, 0.0338, 0.4746], ["O", 0.4667, 0.4636, 0.474], ["Si", 0.2526, 0.5633, 0.8087], ["O", 0.2078, 0.5024, 0.8549], ["O", 0.9032, 0.626, 0.7771], ["Si", 0.5194, 0.1791, 0.8008], ["O", 0.8625, 0.3172, 0.76], ["O", 0.6294, 0.6209, 0.9877], ["O", 0.9241, 0.9191, 0.8901], ["O", 0.3708, 0.9245, 0.7255], ["Si", 0.9673, 0.6321, 0.6606], ["O", 0.9733, 0.9573, 0.4716], ["Sc", 0.2062, 0.5553, 0.7017], ["O", 0.3992, 0.8901, 0.4474], ["O", 0.6211, 0.9045, 0.5564], ["Si", 0.397, 0.3514, 0.4983], ["O", 0.6491, 0.213, 0.7769], ["Si", 0.616, 0.1605, 0.499], ["Si", 0.1413, 0.8299, 0.623], ["Si", 0.2515, 0.7953, 0.8562], ["O", 0.6295, 0.6246, 0.4459], ["O", 0.5122, 0.9825, 0.911], ["O", 0.1196, 0.5644, 0.5501], ["Si", 0.4621, 0.1748, 0.6376], ["O", 0.791, 0.9621, 0.9592], ["O", 0.3962, 0.5366, 0.8022], ["Si", 0.9583, 0.2452, 0.6496], ["O", 0.9538, 0.7834, 0.958], ["O", 0.7872, 0.7961, 0.4679], ["O", 0.4637, 0.7643, 0.9596], ["O", 0.9833, 0.8334, 0.8128], ["Si", 0.2729, 0.5439, 0.8994], ["O", 0.7403, 0.6959, 0.575], ["Si", 0.1359, 0.2227, 0.7213], ["O", 0.8546, 0.9703, 0.6862], ["Si", 0.9073, 0.8415, 0.4932], ["O", 0.3539, 0.3917, 0.5445], ["O", 0.9596, 0.4023, 0.8267], ["O", 0.7592, 0.7673, 0.8267], ["O", 0.9311, 0.2684, 0.9569], ["O", 0.8397, 0.5755, 0.8683], ["O", 0.6137, 0.6, 0.654], ["Sc", 0.6745, 0.4341, 0.6628], ["O", 0.6108, 0.0867, 0.9936], ["Sc", 0.514, 0.4681, 0.8418], ["O", 0.2225, 0.1044, 0.7186], ["O", 0.8101, 0.3428, 0.8883], ["Sc", 0.7251, 0.258, 0.5927], ["O", 0.3295, 0.243, 0.6284], ["O", 0.8822, 0.7304, 0.6842], ["O", 0.8981, 0.1278, 0.6223], ["Si", 0.8324, 0.4382, 0.8501], ["O", 0.7195, 0.2267, 0.4709], ["O", 0.6043, 0.6305, 0.8668], ["Si", 0.4029, 0.0799, 0.9307], ["O", 0.1533, 0.9006, 0.8635], ["O", 0.1708, 0.5181, 0.7681], ["O", 0.0905, 0.6963, 0.6409], ["Sc", 0.986, 0.4774, 0.7631], ["Si", 0.4485, 0.9979, 0.8641], ["O", 0.0445, 0.5125, 0.4729], ["O", 0.7163, 0.4435, 0.5891], ["Si", 0.8677, 0.7638, 0.7916], ["Si", 0.7502, 0.8439, 0.5693], ["O", 0.1269, 0.1296, 0.4465], ["O", 0.0205, 0.5336, 0.6962], ["O", 0.3072, 0.0056, 0.9596], ["O", 0.2308, 0.4878, 0.9439], ["O", 0.2193, 0.7231, 0.7186], ["Si", 0.7976, 0.8401, 0.7029], ["O", 0.1024, 0.2719, 0.7674], ["O", 0.3834, 0.9106, 0.5537], ["O", 0.0843, 0.2972, 0.6265], ["O", 0.2797, 0.3055, 0.4708], ["O", 0.364, 0.6749, 0.5599], ["Si", 0.2218, 0.334, 0.644], ["Si", 0.4994, 0.9233, 0.5851], ["O", 0.1138, 0.6355, 0.9884], ["O", 0.4315, 0.7171, 0.6881], ["O", 0.5786, 0.2718, 0.6349], ["O", 0.2537, 0.4783, 0.6384], ["O", 0.4148, 0.1423, 0.7661], ["O", 0.4509, 0.1237, 0.6856], ["Si", 0.8561, 0.8598, 0.9307], ["Si", 0.7409, 0.6863, 0.8686], ["O", 0.8127, 0.8442, 0.7533], ["O", 0.0345, 0.9312, 0.6298], ["O", 0.1184, 0.1308, 0.9853]]}, "definitions": "The barrier for holes is the channel's valence edge less the insulator's, and that for electrons is the insulator's conduction edge less the channel's. By our own rule, the glass's valence edge passes over one filled level for every 20 anions, which in oxides usually puts it 0.2 to 0.7 eV under the highest, and with nitrogen can put it further. Its conduction edge passes over up to as many empty levels that are spread over fewer than ten atoms.", "run_times": ["r²SCAN and HSE06 on the channel's crystal in our DFT code (8 atoms): 26 s on 16 vCPUs (Intel Xeon).", "melt, quench and vibrations of the glass with PET-MAD, 6 runs (116 atoms): 1,742 to 3,213 s each on 4 vCPUs (AMD EPYC, Intel Xeon).", "r²SCAN relaxation of the glass in our DFT code, 6 runs (116 atoms): 104 to 599 s each on 16 vCPUs (AMD EPYC, Intel Xeon).", "levels of the glass in our DFT code, once with HSE06 and twice with dielectric-dependent PBE0, 6 runs (116 atoms): 260 to 508 s each on 16 vCPUs (AMD EPYC, Intel Xeon).", "melt and quench of the insulator on the channel with PET-MAD, 10 runs (220 atoms): 577 to 1,751 s each on 16 vCPUs (AMD EPYC, Intel Xeon).", "r²SCAN relaxation of the stack in our DFT code, 10 runs (220 atoms): 93 to 541 s each on 16 vCPUs (AMD EPYC, Intel Xeon)."]}